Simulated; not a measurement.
{"material": "amorphous InGaZnO₄", "defect": "interstitial Na", "method": "These results are calculated by density functional theory, in the hybrid HSE06 unless a key names another functional. The film is modelled by 6 periodic cells, with no surface, which were chosen from 8 for a low energy and a wide gap. First the learned potential PET-MAD-S 1.6 quenched them from the melt at about 60 K/ps, with springs to keep hot anions from pairing. r²SCAN then aged each by keeping whichever of over 100 local disturbances lowered it, and r²SCAN+rVV10 relaxed it to zero stress. Plain r²SCAN then relaxed its atoms once more. Each site is a random hollow of a cell. The film only relaxes about the defect, and isn't melted or annealed with it, so an impurity that was there during growth may be bonded otherwise. The search can move the defect by a bond or more, and to another place at each charge. Our plane-wave PAW DFT code relaxed each charge at fixed volume and spin, first in r²SCAN (500 eV) from distorted starts and from the neighbouring charges' structures, and then in HSE06 (450 eV) from the best of those, at the k-point (¼, ¼, ¼), with Γ too for the band edges. Spin–orbit coupling and zero-point motion are left out. Charged cells have Kumagai and Oba's correction, and vertical levels that of Gake et al., both in our own code, with the film's dielectric constants from perturbation theory in r²SCAN, at Γ in one to three of its cells.", "known_error": "In our tests, mostly on vacancies, H and main-group guests in oxides and nitrides, a site's thermodynamic level in HSE06 moved by 0.05 eV in VASP at the same structures (root mean square), by 0.2 in a cell four times as large, and by 0.2 with 60% more starts, which moved a mean of six sites by 0.1. Most hardly moved, and a few by 1 eV or more. Those starts moved HSE06's vertical levels by 0.4 eV, and formation energies in both HSE06 and r²SCAN by 0.2, apart from two sites in Si₃N₄. Where we compared them, HSE06's gaps of such cells lay from about 1.5 eV under measured ones (SiO₂ and AlN) to about 1 over (Nb₂O₅), so whether a level near an edge is in a real film's gap isn't settled.", "check_against_measurements": "In HSE06, eleven vertical levels in amorphous oxides were 0.9 eV from measured absorption, photoemission and detrapping energies (root mean square), which misses our bar of 0.6, though an absorption also has the attraction that these leave out. The error in a change was 1.2 eV, against 2.1 for predicting none. HSE06's thermodynamic levels in two silicate glasses failed against redox potentials in melts: under 80% of pairs were in order, and changes were worse than predicting none. A melt compensates each charge and these cells don't, and the errors follow the defect's charge, by about 1 eV for each unit.", "definitions": "A level is the Fermi level at which two relaxed charges are equal in energy, whatever barrier lies between them. A vertical level keeps the atoms of its first charge, and has no attraction between electron and hole. Each method's edges are its own highest filled and lowest empty levels of the same cell with nothing added. They can be tail states, and they and the film's own traps can lie on the miscoordinated atoms that a fast quench leaves. U is the level at which a charge gains an electron less that at which it loses one. It is given only at sites where every carrier is on or beside the defect, and the spin on the Na changes in both steps with no bond between anions made or broken, so its mean needn't be the difference of the mean levels. A carrier counts as spread if under about half of it lies in a sphere of 15 atoms' volume. So small a cell can't hold a shallow, hydrogen-like state. A state with no unpaired electron is spin-restricted. Each method has its own state of each charge, which is the lowest that it found, except that one with a spread carrier has to be 0.7 eV lower to count, and one with a carrier trapped elsewhere 0.5 eV. Charges that weren't tried can be lower, as the film itself can trap further carriers. A bond is any contact within 0.45 Å of the covalent radii's sum that no third atom bridges at over 80°. Formation energies have the Fermi level at the method's own valence edge, and exchange atoms with bcc Na. They leave out what the glass itself gained, where undoing the defect shows a gain. If the Na held all the change, its formal valence would be the charge. An atom's spin or share is that in its Voronoi cell.", "charges_tried": ["+1", "0"], "site": "2 of 6", "place_angstrom": [1.19, 4.59, 5.98], "the_host_cells_atoms_by_number_of_bonds_in_r2scan": {"Ga": {"4": 6, "5": 8, "6": 1}, "In": {"5": 10, "6": 5}, "O": {"3": 24, "4": 36}, "Zn": {"4": 9, "5": 6}}, "structure_before_relaxing_made_from_the_r2scan_host": {"lattice_angstrom": [[10.762, 0.066, 0.097], [0.063, 10.805, 0.177], [0.095, 0.18, 10.939]], "positions_angstrom": {"Ga1": [2.59, 1.94, 9.95], "Ga2": [9.46, 5.18, 1.3], "Ga3": [8.39, 5.13, 3.94], "Ga4": [1.26, 4.55, 8.1], "Ga5": [6.29, 9.72, 11.12], "Ga6": [4.01, 0.73, 1.12], "Ga7": [6.74, 2.55, 2.58], "Ga8": [10.68, 6.8, 5.81], "Ga9": [8.2, 8.57, 4.91], "Ga10": [0.87, 7.82, 10.65], "Ga11": [3.27, 10.95, 4.59], "Ga12": [10.82, 9.31, 8.26], "Ga13": [5.03, 8.96, 6.16], "Ga14": [10.84, 10.17, 5.41], "Ga15": [7.65, 3.0, 7.92], "In16": [9.28, 6.02, 9.02], "In17": [0.11, 2.49, 3.29], "In18": [4.53, 4.32, 8.61], "In19": [1.58, 4.73, 0.12], "In20": [3.79, 6.86, 1.08], "In21": [5.02, 1.25, 7.4], "In22": [2.47, 7.81, 7.76], "In23": [6.45, 4.66, 0.59], "In24": [7.12, 6.26, 6.6], "In25": [5.58, 7.35, 9.18], "In26": [9.94, 1.98, 0.24], "In27": [10.5, 1.49, 8.12], "In28": [7.66, 9.73, 8.04], "In29": [9.11, 10.71, 2.88], "In30": [1.54, -0.77, 1.87], "O31": [0.79, 1.58, 9.8], "O32": [6.65, 2.2, 6.33], "O33": [8.01, 4.81, 7.81], "O34": [10.56, 5.55, 7.14], "O35": [3.7, 5.92, 4.23], "O36": [1.93, 3.27, 3.97], "O37": [2.5, 5.78, 7.56], "O38": [8.74, 2.41, 9.47], "O39": [5.19, 3.3, 3.35], "O40": [0.21, 6.23, 1.0], "O41": [3.24, 0.99, 2.78], "O42": [0.17, 4.73, 9.59], "O43": [0.91, 6.65, 4.17], "O44": [9.47, 10.35, 9.03], "O45": [1.7, 10.01, 4.28], "O46": [2.45, 6.85, 10.43], "O47": [6.78, 5.02, 4.88], "O48": [5.78, 6.3, 1.88], "O49": [5.98, 2.78, 8.81], "O50": [10.55, 3.63, 1.44], "O51": [3.52, 1.16, 5.84], "O52": [9.92, 0.97, 4.46], "O53": [4.34, 8.73, 8.19], "O54": [4.11, 3.74, 6.53], "O55": [4.89, 8.53, 10.82], "O56": [5.25, 6.01, 7.52], "O57": [10.02, 9.07, 4.0], "O58": [6.51, 7.97, 5.59], "O59": [0.98, 3.03, 7.03], "O60": [4.65, 9.75, 4.46], "O61": [8.87, 6.41, 2.65], "O62": [7.66, 8.47, 0.38], "O63": [3.41, 2.37, 0.53], "O64": [7.3, 1.08, 3.52], "O65": [8.87, 6.82, 5.34], "O66": [8.54, 0.46, 0.73], "O67": [9.07, 2.29, 6.86], "O68": [7.85, 4.05, 2.41], "O69": [2.81, 10.54, 0.41], "O70": [7.53, 7.61, 8.38], "O71": [5.66, 10.69, 1.51], "O72": [9.84, 4.11, 4.41], "O73": [6.04, 10.35, 6.89], "O74": [6.3, 2.59, 0.79], "O75": [10.92, 0.94, 1.97], "O76": [0.5, 8.24, 6.59], "O77": [1.64, 9.1, 9.21], "O78": [10.29, 7.79, 9.43], "O79": [2.63, 3.78, 9.35], "O80": [3.59, 0.92, 8.82], "O81": [8.37, 5.52, 10.86], "O82": [0.57, 10.71, 7.01], "O83": [2.87, 4.91, 1.76], "O84": [3.44, 7.96, 5.93], "O85": [5.09, 5.59, 10.27], "O86": [6.61, 10.75, 9.64], "O87": [8.71, 9.92, 6.14], "O88": [10.83, 8.96, 1.07], "O89": [7.55, 9.1, 3.23], "O90": [2.63, 8.15, 2.28], "Zn91": [9.31, 9.74, 10.92], "Zn92": [3.38, 3.04, 2.48], "Zn93": [2.5, 2.79, 5.85], "Zn94": [7.36, 7.53, 2.01], "Zn95": [2.01, 5.19, 3.55], "Zn96": [7.1, 1.61, 10.35], "Zn97": [2.75, 7.88, 4.16], "Zn98": [6.07, 10.35, 3.41], "Zn99": [5.56, 3.35, 5.28], "Zn100": [5.35, 5.39, 3.52], "Zn101": [10.04, 3.86, 6.28], "Zn102": [10.63, 7.55, 2.73], "Zn103": [8.13, 1.13, 5.47], "Zn104": [3.49, 9.87, 9.66], "Zn105": [3.84, 5.79, 6.11], "Na106": [1.19, 4.59, 5.98]}}, "gap_in_hse06_ev": 2.61, "gap_in_r2scan_ev": 1.39, "levels": [{"charges": "+1/0", "above_valence_edge_in_hse06_ev": null, "below_conduction_edge_in_hse06_ev": null, "notes_on_hse06": ["Here there is no value, as a carrier is spread over the cell at charge 0."]}], "states_in_hse06": [{"charge": "+1", "unpaired_electrons": 0, "lowest_of_the_charges_tried_at_fermi_levels": "throughout the gap", "formation_energy_in_r2scan_ev": -3.03, "correction_included_in_hse06_ev": 0.22, "bonds_of_the_added_Na": "O at 2.13, O at 2.14, O at 2.29, O at 2.33 Å", "unpaired_electrons_tried_in_either_method": [0], "starts": {"HSE06": 1, "r²SCAN": 6}, "largest_force_ev_per_angstrom": 0.024, "relaxed_positions_of_atoms_that_moved_over_0.15_angstrom": {"In21": [5.01, 1.47, 7.27], "In22": [2.6, 7.63, 8.01], "In27": [10.24, 1.43, 8.3], "O35": [3.64, 5.78, 4.31], "O36": [1.84, 3.36, 3.53], "O41": [3.11, 0.84, 2.68], "O51": [3.38, 1.17, 5.77], "O54": [4.37, 3.55, 6.73], "O58": [6.5, 8.05, 5.72], "O59": [1.01, 2.86, 7.12], "O69": [2.85, 10.62, 0.28], "O73": [5.93, 10.45, 6.96], "O76": [0.31, 8.34, 6.48], "O80": [3.37, 0.99, 8.58], "O83": [2.96, 5.05, 1.63], "Zn93": [2.05, 1.09, 7.11], "Zn95": [1.97, 5.29, 3.37], "Zn97": [2.62, 7.95, 4.25], "Zn99": [5.66, 3.48, 5.28], "Zn105": [3.93, 5.93, 6.14], "Na106": [2.63, 3.31, 5.51]}}, {"charge": "0", "unpaired_electrons": 1, "carriers": "some spread over the cell", "bonds_of_the_added_Na": "O at 2.13, O at 2.14, O at 2.28, O at 2.31 Å", "atoms_with_most_spin": [{"atom": "In26", "spin": 0.02, "from_the_added_atom_angstrom": 6.5, "bonds": "O at 2.07, O at 2.09, O at 2.11, O at 2.17, O at 2.21 Å"}], "unpaired_electrons_tried_in_either_method": [1], "starts": {"HSE06": 2, "r²SCAN": 14}, "largest_force_ev_per_angstrom": 0.019, "relaxed_positions_of_atoms_that_moved_over_0.15_angstrom": {"In21": [5.01, 1.46, 7.28], "In22": [2.62, 7.62, 8.04], "In25": [5.72, 7.33, 9.25], "In27": [10.23, 1.42, 8.3], "O36": [1.84, 3.36, 3.55], "O41": [3.12, 0.85, 2.69], "O51": [3.38, 1.16, 5.78], "O54": [4.37, 3.55, 6.73], "O58": [6.5, 8.05, 5.72], "O59": [1.01, 2.86, 7.13], "O69": [2.86, 10.63, 0.29], "O73": [5.92, 10.45, 6.95], "O76": [0.29, 8.35, 6.47], "O80": [3.37, 0.98, 8.59], "O83": [2.96, 5.04, 1.64], "Zn93": [2.04, 1.08, 7.13], "Zn95": [1.97, 5.29, 3.38], "Zn97": [2.63, 7.95, 4.25], "Zn99": [5.66, 3.48, 5.29], "Zn105": [3.92, 5.93, 6.15], "Na106": [2.62, 3.3, 5.53]}}]}